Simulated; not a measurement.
{"formula": "YFeRu", "space_group": "Imma", "property": "Bader charges", "method": {"name": "r²SCAN, with Bader's analysis of the density", "program": "our DFT code", "known_error": "In our tests on over 100 crystals, our DFT code's and VASP's mean charges of an element differed by 0.01 e in the median, and by about 0.3 e at most, in perchlorates, where our DFT code's match a calculation with all the electrons."}, "notes": ["A Bader charge is not an oxidation state: in a salt it's usually smaller, and in an alloy it also counts how the atoms share the space.", "Our own script averages the atoms' charges, and gives any maximum of the density on a bond between two like atoms of a non-metal or metalloid to those atoms.", "Electrons between the atoms, as in an electride, count as an atom's unless the density has a maximum there.", "The remaining notes are on the crystal's structure and ground state.", "r²SCAN puts the magnetic metals Cr, Fe and Co too low in energy beside many of their compounds, so one that has been made can seem unstable, most of all where that element is among its competing phases.", "r²SCAN can give a metal moments that are too large, or that the real one lacks, and can choose the wrong order."], "structure": {"cell": {"a": 5.215, "b": 5.395, "c": 7.372}, "sites": [["Y", "4e", 0, 0.25, 0.6264], ["Fe", "4c", 0.25, 0.25, 0.25], ["Ru", "4a", 0, 0, 0]], "relaxed_in": "r²SCAN", "starting_structure": "a calculated one from the Open Quantum Materials Database"}, "values": {"mean_charges_e": {"Y": 1.52, "Fe": -0.27, "Ru": -1.25}, "mean_basin_volumes_Å3": {"Y": 14.8, "Fe": 15.5, "Ru": 21.6}}, "ground_state": {"method": "r²SCAN", "program": "our DFT code", "energy_above_hull_meV_per_atom": 3, "magnetic_order": "ferromagnetic"}, "run_times": {"this_property": ["Our DFT code, r²SCAN single point with Bader charges (6 atoms, 10×10×10 k-mesh, spin-polarised): 26 s on 16 vCPUs (AMD EPYC)."]}}